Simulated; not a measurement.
{"material": "amorphous In₆₄Sn₃₆ oxide", "family": "amorphous oxide semiconductors", "design": {"base": "Sn", "second": "In", "second_percent": 64, "third": null, "third_percent": 0, "fourth": null, "fourth_percent": 0}, "nominal_atomic_percent": {"In": 23.88, "O": 62.69, "Sn": 13.43}, "method": "One cell of this glass, which learned potentials quenched from the melt and DFT then relaxed. One cell's values scatter about the glass's. Springs kept the hot anions from pairing. So fast a quench leaves more disorder than a real glass has, and the composition may really crystallise or unmix. VASP then calculated the cells in r²SCAN+rVV10 at one k-point, without spin. A cell counts as relaxed if no force is over 0.15 eV/Å. A learned potential proposes how the ions follow a strain or a field, and directions in which it slides are pinned. That can leave one cell's modulus a fifth too high. The moduli are Voigt's averages, an upper bound. Neighbours are counted within 1.32 times the cation's usual distance to its three nearest anions, and their means are over the cations. The mean bond length averages each kind of bond's median. The formation energy is from the elements' crystals and molecules, whose runs had their own cutoff and k-meshes, with no correction. The electrons' responses are plain r²SCAN's. The spectrum is of independent electrons on a finer mesh, with the empty bands raised by HSE06's shift. Tauc's line is fitted where α is 30,000 to 200,000 per cm, and no gap is given where it ends well below the cells' lowest transitions. The index is at 633 nm, from ε∞ in a finite field, with that spectrum's dispersion.", "check_against_measurements": {"summary": "Against measurements on dense films and bulk glasses of oxides and oxynitrides, this method's mean error, and its root-mean-square error in a change, were: density 1% low and 5% (45 cases); Young's modulus 18% low and 21% (29 cases); index 1% high and 3% (34 cases); dielectric constant κ 3% low and 37% (76 cases); Tauc gap 13% low and 23% (31 cases, and 1 with no value). Over amorphous materials of all sorts, they were 1% high and 2% for 50 bond lengths, and 1% high and 13% for 53 coordination numbers. No formation energy or thermal conductivity was compared.", "properties": {"density": {"bar": "met", "least_change_taken_as_resolved": "12%"}, "Young's modulus": {"bar": "missed, with an error in a change of 21% (23% among films), against a bar of 11% and 64% for predicting no change", "least_change_taken_as_resolved": "26%"}, "refractive index": {"bar": "missed, with an error in a change of 4.1% among films, against a bar of 3.5% and 19% for predicting no change", "least_change_taken_as_resolved": "7%"}, "dielectric constant κ": {"bar": "missed, with an error in a change of 37% (45% among films), against a bar of 15% and 90% for predicting no change", "least_change_taken_as_resolved": "57%"}, "mean bond length": {"bar": "missed, with an error in a change of 2.7% among films, against a bar of 2% and 22% for predicting no change", "least_change_taken_as_resolved": "4%"}, "mean coordination number": {"bar": "missed, with an error in a change of 13% (15% among films), against a bar of 10% and 69% for predicting no change", "least_change_taken_as_resolved": "17%"}}}, "atoms_in_the_cell": {"In": 24, "O": 64, "Sn": 14}, "density_g_per_cm3": 6.612, "youngs_modulus_gpa": 117.324, "mean_coordination": 5.711, "mean_bond_length_angstrom": 2.117, "formation_energy_ev_per_atom": -1.764, "bulk_modulus_gpa": 110.655, "shear_modulus_gpa": 44.331, "failures": [], "structure_from_the_learned_potential": {"cubic_cell_side_angstrom": 11.101, "positions_angstrom": {"In": [[10.375, 7.788, 4.799], [8.049, 10.015, 4.538], [1.717, 6.508, 3.275], [0.386, 2.471, 8.898], [6.788, 6.257, 3.896], [2.393, 8.263, 0.009], [5.717, 0.727, 3.665], [5.619, 2.692, 0.931], [2.407, 10.913, 9.112], [0.387, 1.568, 3.548], [1.822, 5.308, 9.363], [1.192, 4.56, 6.244], [8.587, 8.832, 7.54], [9.768, 11.085, 9.563], [7.567, 2.764, 9.529], [9.271, 5.613, 8.013], [7.626, 8.805, 10.612], [6.389, 3.984, 6.376], [0.606, 3.814, 1.246], [6.268, 6.09, 8.871], [3.223, 3.661, 3.463], [4.346, 5.904, 1.105], [5.106, 11.012, 10.46], [4.998, 8.892, 2.191]], "O": [[3.145, 7.624, 1.86], [5.748, 9.223, 0.253], [8.976, 10.334, 0.407], [3.591, 10.193, 3.107], [9.358, 1.901, 10.351], [7.981, 7.457, 8.988], [5.423, 5.301, 5.112], [10.627, 3.431, 2.962], [2.02, 6.355, 7.41], [10.233, 7.255, 7.047], [10.818, 6.439, 2.482], [6.971, 1.729, 2.405], [7.402, 5.618, 7.125], [7.618, 3.327, 0.571], [1.42, 9.293, 6.513], [2.8, 5.425, 4.909], [9.821, 0.851, 2.256], [1.621, 0.209, 4.891], [1.194, 8.31, 4.064], [9.683, 9.612, 5.835], [7.428, 2.55, 7.47], [7.944, 10.19, 9.008], [4.779, 4.135, 2.106], [5.496, 3.45, 9.949], [3.64, 1.421, 9.758], [8.11, 4.82, 9.573], [6.39, 9.917, 3.334], [0.654, 0.657, 9.937], [2.254, 3.639, 8.059], [4.587, 2.322, 6.828], [1.71, 0.952, 7.395], [10.648, 9.666, 8.257], [2.213, 4.931, 2.073], [3.144, 6.348, 10.529], [4.611, 0.917, 1.394], [6.937, 9.093, 6.209], [9.984, 1.186, 7.633], [2.148, 8.829, 9.142], [10.772, 4.149, 7.717], [1.242, 3.634, 10.448], [9.458, 9.076, 3.246], [0.309, 8.655, 0.634], [10.286, 1.065, 5.133], [8.599, 7.282, 0.615], [8.656, 6.605, 4.642], [8.501, 3.701, 5.149], [4.066, 10.684, 5.794], [3.035, 10.276, 0.116], [0.211, 6.727, 9.656], [4.545, 10.305, 8.544], [1.008, 10.786, 2.396], [0.061, 5.649, 4.867], [7.96, 5.1, 2.559], [3.995, 8.128, 5.455], [7.372, 0.784, 5.168], [4.151, 1.918, 4.178], [1.95, 2.182, 2.177], [10.041, 4.935, 0.397], [6.134, 6.035, 10.99], [4.974, 7.438, 7.755], [1.801, 2.885, 5.059], [5.622, 6.992, 2.478], [6.782, 1.104, 10.733], [4.747, 4.847, 7.754]], "Sn": [[3.066, 1.424, 5.852], [7.952, 5.289, 0.514], [3.998, 6.265, 6.371], [8.351, 1.372, 1.02], [8.746, 1.931, 6.073], [2.737, 0.364, 1.707], [2.613, 9.515, 4.792], [10.401, 10.021, 1.811], [10.533, 6.862, 0.521], [0.116, 10.927, 6.528], [5.09, 9.294, 6.936], [0.772, 8.006, 7.997], [9.574, 4.922, 3.787], [4.093, 3.003, 8.624]]}}, "structure_relaxed_by_dft": {"cubic_cell_side_angstrom": 11.097, "positions_angstrom": {"In": [[10.377, 7.789, 4.804], [8.046, 10.01, 4.534], [1.726, 6.515, 3.268], [0.387, 2.465, 8.894], [6.79, 6.248, 3.912], [2.395, 8.257, 0.003], [5.713, 0.733, 3.668], [5.621, 2.696, 0.936], [2.402, 10.906, 9.114], [0.387, 1.57, 3.549], [1.833, 5.308, 9.356], [1.186, 4.556, 6.236], [8.584, 8.82, 7.538], [9.759, 11.078, 9.564], [7.573, 2.771, 9.526], [9.237, 5.582, 7.959], [7.615, 8.792, 10.604], [6.335, 3.951, 6.372], [0.615, 3.801, 1.238], [6.248, 6.083, 8.875], [3.224, 3.667, 3.464], [4.356, 5.904, 1.117], [5.114, 11.014, 10.45], [4.998, 8.89, 2.193]], "O": [[3.146, 7.63, 1.855], [5.748, 9.229, 0.256], [8.968, 10.324, 0.41], [3.593, 10.197, 3.109], [9.372, 1.907, 10.358], [7.953, 7.449, 8.975], [5.399, 5.293, 5.106], [10.632, 3.433, 2.96], [2.017, 6.357, 7.401], [10.22, 7.241, 7.053], [10.824, 6.44, 2.48], [6.979, 1.719, 2.411], [7.358, 5.584, 7.112], [7.623, 3.329, 0.581], [1.404, 9.281, 6.502], [2.792, 5.423, 4.903], [9.82, 0.854, 2.259], [1.617, 0.209, 4.885], [1.191, 8.316, 4.05], [9.677, 9.616, 5.836], [7.42, 2.546, 7.47], [7.934, 10.183, 8.998], [4.785, 4.133, 2.116], [5.49, 3.46, 9.948], [3.637, 1.424, 9.753], [8.121, 4.819, 9.565], [6.395, 9.922, 3.323], [0.653, 0.652, 9.941], [2.24, 3.627, 8.045], [4.589, 2.328, 6.831], [1.703, 0.948, 7.394], [10.646, 9.657, 8.264], [2.213, 4.932, 2.068], [3.16, 6.335, 10.527], [4.616, 0.917, 1.397], [6.934, 9.089, 6.201], [9.97, 1.181, 7.638], [2.155, 8.822, 9.133], [10.751, 4.129, 7.695], [1.253, 3.631, 10.436], [9.461, 9.072, 3.249], [0.312, 8.657, 0.634], [10.281, 1.067, 5.135], [8.61, 7.283, 0.601], [8.657, 6.609, 4.654], [8.526, 3.706, 5.155], [4.065, 10.686, 5.796], [3.036, 10.272, 0.113], [0.24, 6.733, 9.667], [4.545, 10.3, 8.542], [1.009, 10.784, 2.388], [0.063, 5.656, 4.867], [7.97, 5.112, 2.561], [3.987, 8.127, 5.447], [7.37, 0.787, 5.17], [4.152, 1.928, 4.185], [1.959, 2.185, 2.173], [10.047, 4.931, 0.399], [6.137, 6.036, 10.999], [4.976, 7.44, 7.742], [1.793, 2.881, 5.055], [5.619, 6.991, 2.5], [6.792, 1.105, 10.727], [4.711, 4.853, 7.76]], "Sn": [[3.061, 1.424, 5.849], [7.96, 5.291, 0.512], [3.984, 6.268, 6.364], [8.354, 1.376, 1.02], [8.743, 1.935, 6.074], [2.741, 0.363, 1.704], [2.609, 9.513, 4.787], [10.396, 10.018, 1.811], [10.542, 6.858, 0.524], [0.111, 10.923, 6.527], [5.093, 9.297, 6.931], [0.768, 8.0, 7.998], [9.58, 4.925, 3.787], [4.082, 3.009, 8.63]]}}, "run_times": ["melt and quench on the learned potential PET-MAD-S 1.6 (99 atoms): 5,874 s on 4 vCPUs (Intel Xeon).", "r²SCAN+rVV10 relaxation in VASP, 6 runs (99 to 102 atoms): 604 to 5,262 s each on 16 vCPUs (AMD EPYC, Intel Xeon).", "r²SCAN response to a field in VASP, 4 runs (99 to 102 atoms): 1,759 to 4,080 s each on 16 vCPUs (AMD EPYC, Intel Xeon).", "r²SCAN+rVV10 force constants in VASP, 4 runs (99 to 102 atoms): 785 to 1,230 s each on 16 vCPUs (AMD EPYC, Intel Xeon).", "r²SCAN+rVV10 elastic constants in VASP, 6 runs (99 to 102 atoms): 1,225 to 2,383 s each on 16 vCPUs (AMD EPYC, Intel Xeon).", "HSE06 levels in VASP, 4 runs (99 to 102 atoms): 200 to 307 s each on 16 vCPUs (AMD EPYC, Intel Xeon).", "r²SCAN optical spectrum in VASP, 4 runs (99 to 102 atoms): 1,059 to 2,155 s each on 16 vCPUs (AMD EPYC, Intel Xeon).", "melt and quench on the learned potential PET-MAD-S 1.6 (with VASP's single points, to correct its pressure), 3 runs (102 atoms): 4,476 to 5,258 s each on 16 vCPUs (AMD EPYC).", "melt and quench on the learned potential PET-MAD-S 1.6, 2 runs (99 atoms): 2,923 to 5,347 s each on 16 vCPUs (AMD EPYC)."]}